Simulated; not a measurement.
{"material": "amorphous SiO₂/largely crystalline HfO₂ with an oxide layer of 50% Li and 50% Lu", "family": "dipole layers between amorphous silica and largely crystalline hafnia", "design": {"dopant": "Li", "codopant": "Lu", "share": 50}, "added_cations_1e14_per_cm2": {"Li": 3.63, "Lu": 3.63}, "method": "Learned potentials made this structure. NEP89 quenched the two films, and PET-MAD relaxed them, and then, with every mass set to 25 u, melted the middle of the stack at 5000 K, held it at 3200 K for 4.5 ps, cooled it to 1400 K in 9 ps and then to 100 K, and relaxed it. r²SCAN at 500 eV (PAW, Γ point, dipole correction) then relaxed it for up to 12 steps, towards 0.12 eV/Å. Atoms tagged 0 stayed where the potentials put them, and those tagged 2 moved as one body. The undoped stacks' and crystalline oxides' values were calculated beforehand in the DFT code, with the same PAW files. A threshold shift is the vacuum step of a blank, which is the same stack with a layer of HfO₂, less this stack's.", "check_against_measurements": "This method missed its check: for six elements, differences between mean shifts were 0.32 V off, where 0.25 was allowed and predicting no change gives 0.44. That supports a large change's direction, and not its size. The other quantities are unchecked. No measured shift was compared for Li. No measured shift was compared for Lu.", "limits": "There is no silicon channel, gate metal or fixed charge, and the layer was put at the interface by hand. The potentials have no explicit long-range electrostatics. PET-MAD's energies favour large dipoles more than r²SCAN's do, so it probably exaggerates differences between layers. The slab's free faces can set its gap. The melt's height is fixed by an assumed volume for each oxide, which the added thickness mostly repeats.", "note": "This is one small glass. Its step scatters from glass to glass by 0.6 to 1.2 V, depending on the layer, so only the mean of many is a prediction. A state's shares are as the DFT code divides it among the atoms, and another division would give other shares.", "zero_of_the_shifts": "The blank only adds HfO₂ to HfO₂, which should shift nothing, yet its vacuum step lies 0.26 ± 0.05 V from that of the stack with no layer, for an unknown cause. So the zero of these shifts is unsure by about that much, and those from the blank were mostly more negative than the measured ones.", "threshold_shift_of_all_cells_V": {"mean": -0.632, "standard_error": 0.084, "cells": 128, "mean_from_the_stack_with_no_layer": -0.367}, "r2SCAN": {"vacuum_step_hafnia_less_silica_eV": -2.285, "slab_gap_eV": 3.826, "highest_filled_state_shares": {"Si": 0.02, "O": 0.93, "Hf": 0.01, "Li": 0.01, "Lu": 0.03}, "lowest_empty_state_shares": {"Si": 0.0, "O": 0.42, "Hf": 0.58, "Li": 0.0, "Lu": 0.0}, "threshold_shift_V": 0.352, "largest_force_left_eV_per_angstrom": 0.076, "dopants": {"Li": {"effective_coordination_number": 3.52, "oxygen_bond_angstrom": 2.019, "share_of_its_oxygens_on_Si": 0.47, "share_of_its_oxygens_on_Hf": 0.73}, "Lu": {"effective_coordination_number": 4.83, "oxygen_bond_angstrom": 2.206, "share_of_its_oxygens_on_Si": 0.5, "share_of_its_oxygens_on_Hf": 0.67}}, "Si_O_Si_bridges": 41, "oxygens_on_one_Si": 14, "O_O_bonds": 0}, "structure_from_the_learned_potentials": {"cell_angstrom": [10.5, 10.5, 28.0], "elements": "Si O O O O Si Si O O O Si O Si O O Si Si O Si Si O O O O O O O Si O O Si O O O O O O O Si O Si Si O O Si O Si O O O O Si O O O O Si O O O Si O O Si O O Si O O Si Si Si O Hf Hf O O O O O O O O Hf O Hf O O O O O Hf O Hf O Hf O O O O O Hf Hf O O Hf Hf O O O O O Hf Hf O O O O Hf Hf O O O O Hf Hf O O O O Hf Hf O O Hf Hf O Hf Hf O O O Hf O O O O O O O Li Li Lu O Li Lu Lu Lu O Li", "tags": "0000010110110111001010101011001011000011011001010110110111100001101001002212221211111122212121211221211122121112221111221221121112222221122122111111111111111111", "positions_angstrom": [[2.89, 8.423, 5.807], [7.888, 6.806, 6.155], [8.286, 2.009, 7.133], [9.665, 8.575, 5.659], [4.387, 8.602, 5.231], [9.575, 3.207, 12.541], [6.776, 9.222, 8.688], [4.172, 3.248, 9.868], [8.423, 4.426, 12.764], [8.072, 8.752, 7.824], [4.078, 2.56, 14.574], [10.342, 5.521, 10.753], [1.938, 3.24, 6.874], [7.098, 10.486, 9.618], [8.399, 0.677, 15.794], [9.182, 6.212, 9.826], [1.843, 8.073, 8.348], [3.144, 2.26, 6.394], [6.826, 7.559, 15.09], [1.388, 6.0, 6.349], [6.255, 2.059, 10.64], [4.971, 0.527, 5.642], [1.878, 6.184, 12.596], [1.742, 9.541, 5.45], [7.687, 7.152, 12.368], [8.966, 5.626, 8.343], [9.581, 7.8, 9.836], [8.422, 6.021, 13.336], [0.643, 9.047, 7.807], [0.4, 2.81, 6.57], [0.186, 1.409, 10.205], [2.182, 4.626, 6.111], [1.67, 8.3, 9.949], [7.696, 5.833, 10.34], [7.006, 9.18, 5.396], [5.868, 2.868, 6.086], [1.496, 6.551, 7.88], [10.315, 5.756, 6.051], [0.184, 8.743, 10.598], [5.283, 6.358, 11.557], [8.16, 8.385, 6.23], [6.512, 0.48, 11.081], [0.595, 9.888, 14.302], [10.125, 0.452, 6.179], [8.85, 5.644, 6.72], [1.743, 1.893, 10.414], [0.329, 9.528, 6.269], [5.175, 10.262, 11.59], [4.987, 1.571, 8.145], [9.715, 2.419, 11.073], [5.529, 7.718, 14.13], [9.874, 1.693, 7.151], [10.499, 10.364, 10.631], [6.46, 8.061, 9.853], [2.157, 7.042, 5.371], [10.492, 8.463, 12.152], [6.684, 6.906, 11.018], [2.249, 4.462, 10.856], [3.919, 4.043, 13.971], [5.635, 9.435, 7.561], [4.702, 1.822, 6.553], [6.578, 3.609, 8.447], [3.113, 8.473, 7.424], [1.068, 5.081, 11.743], [8.088, 8.666, 15.147], [1.97, 3.516, 8.459], [2.569, 3.218, 9.913], [10.328, 1.296, 8.636], [8.047, 4.34, 6.256], [5.546, 2.625, 9.289], [7.188, 3.207, 6.978], [5.518, 9.542, 5.948], [3.448, 2.221, 20.941], [10.447, 0.751, 22.334], [1.496, 8.015, 17.3], [6.943, 2.221, 20.945], [5.192, 4.708, 22.711], [5.198, 7.149, 22.762], [3.514, 7.446, 17.487], [5.199, 9.958, 22.707], [10.354, 4.483, 16.974], [2.803, 9.745, 16.561], [9.957, 7.358, 17.308], [0.612, 0.246, 18.91], [3.038, 8.275, 13.399], [10.056, 5.594, 18.512], [10.444, 4.749, 20.754], [10.442, 7.472, 20.948], [10.452, 10.0, 20.75], [4.854, 0.791, 17.75], [1.7, 9.955, 22.705], [1.796, 0.544, 15.376], [3.445, 4.749, 20.755], [3.474, 5.908, 18.795], [10.445, 2.223, 20.948], [6.9, 4.203, 18.601], [5.354, 10.023, 15.453], [3.445, 7.47, 20.951], [8.693, 4.708, 22.709], [8.504, 8.558, 19.069], [6.95, 7.468, 20.942], [3.624, 2.356, 18.148], [1.108, 7.798, 13.669], [1.451, 6.356, 18.716], [1.699, 1.897, 22.757], [3.448, 0.751, 22.332], [4.682, 9.242, 17.223], [8.691, 7.153, 22.769], [5.674, 2.104, 14.624], [5.226, 8.568, 19.136], [8.794, 3.574, 19.098], [3.451, 9.995, 20.75], [6.946, 6.002, 22.338], [8.694, 3.338, 21.236], [5.527, 5.823, 18.755], [6.262, 7.595, 16.66], [3.014, 4.284, 17.869], [6.929, 9.922, 17.547], [6.944, 0.753, 22.336], [8.695, 8.588, 21.233], [7.127, 2.872, 17.078], [1.693, 4.705, 22.71], [8.699, 9.961, 22.702], [0.35, 9.834, 17.05], [6.423, 1.06, 16.271], [1.695, 8.586, 21.233], [1.599, 9.012, 19.158], [0.726, 1.96, 16.134], [5.194, 3.196, 19.153], [5.193, 1.901, 22.764], [5.194, 3.34, 21.236], [5.198, 8.586, 21.235], [1.689, 7.147, 22.763], [6.946, 9.998, 20.753], [10.441, 6.001, 22.339], [6.822, 7.478, 18.616], [1.846, 1.794, 18.886], [1.696, 3.339, 21.234], [3.442, 6.0, 22.341], [8.031, 5.874, 18.282], [8.693, 1.901, 22.763], [6.946, 4.746, 20.754], [8.842, 9.349, 17.065], [3.242, 1.185, 13.996], [9.894, 6.443, 13.817], [3.433, 2.414, 16.118], [0.501, 3.941, 12.755], [1.403, 7.129, 15.52], [7.556, 0.401, 12.317], [7.491, 6.088, 14.721], [1.64, 3.729, 16.373], [7.425, 0.309, 19.174], [9.353, 2.468, 17.018], [9.185, 2.119, 13.646], [10.207, 6.143, 15.672], [4.547, 9.696, 13.473], [9.011, 10.456, 13.743], [4.063, 6.19, 13.189], [9.234, 0.731, 18.377], [7.074, 2.551, 13.316]]}, "structure_after_r2SCAN": {"cell_angstrom": [10.5, 10.5, 28.0], "elements": "Si O O O O Si Si O O O Si O Si O O Si Si O Si Si O O O O O O O Si O O Si O O O O O O O Si O Si Si O O Si O Si O O O O Si O O O O Si O O O Si O O Si O O Si O O Si Si Si O Hf Hf O O O O O O O O Hf O Hf O O O O O Hf O Hf O Hf O O O O O Hf Hf O O Hf Hf O O O O O Hf Hf O O O O Hf Hf O O O O Hf Hf O O O O Hf Hf O O Hf Hf O Hf Hf O O O Hf O O O O O O O Li Li Lu O Li Lu Lu Lu O Li", "tags": "0000010110110111001010101011001011000011011001010110110111100001101001002212221211111122212121211221211122121112221111221221121112222221122122111111111111111111", "positions_angstrom": [[2.89, 8.423, 5.807], [7.888, 6.806, 6.155], [8.286, 2.009, 7.133], [9.665, 8.575, 5.659], [4.387, 8.602, 5.231], [9.553, 3.268, 12.474], [6.776, 9.222, 8.688], [4.169, 3.265, 9.862], [8.412, 4.484, 12.696], [8.072, 8.752, 7.824], [4.038, 2.652, 14.399], [10.333, 5.547, 10.73], [1.938, 3.24, 6.874], [7.128, 10.501, 9.589], [8.367, 0.762, 15.623], [9.172, 6.236, 9.807], [1.843, 8.073, 8.348], [3.144, 2.26, 6.394], [6.801, 7.65, 14.936], [1.388, 6.0, 6.349], [6.254, 2.088, 10.626], [4.971, 0.527, 5.642], [1.84, 6.253, 12.52], [1.742, 9.541, 5.45], [7.669, 7.193, 12.306], [8.966, 5.626, 8.343], [9.546, 7.827, 9.809], [8.408, 6.066, 13.272], [0.643, 9.047, 7.807], [0.4, 2.81, 6.57], [0.188, 1.445, 10.19], [2.182, 4.626, 6.111], [1.635, 8.326, 9.951], [7.688, 5.838, 10.314], [7.006, 9.18, 5.396], [5.868, 2.868, 6.086], [1.496, 6.551, 7.88], [10.315, 5.756, 6.051], [0.137, 8.781, 10.566], [5.273, 6.331, 11.472], [8.16, 8.385, 6.23], [6.447, 0.488, 10.996], [0.607, 9.974, 14.172], [10.125, 0.452, 6.179], [8.85, 5.644, 6.72], [1.75, 1.895, 10.42], [0.329, 9.528, 6.269], [5.065, 10.29, 11.378], [4.987, 1.571, 8.145], [9.716, 2.497, 11.0], [5.512, 7.817, 13.972], [9.874, 1.693, 7.151], [10.471, 10.41, 10.652], [6.45, 8.077, 9.836], [2.157, 7.042, 5.371], [10.372, 8.514, 12.118], [6.673, 6.911, 10.972], [2.237, 4.471, 10.849], [3.864, 4.139, 13.818], [5.635, 9.435, 7.561], [4.702, 1.822, 6.553], [6.578, 3.609, 8.447], [3.113, 8.473, 7.424], [1.053, 5.104, 11.715], [8.063, 8.752, 14.972], [1.97, 3.516, 8.459], [2.566, 3.225, 9.91], [10.328, 1.296, 8.636], [8.047, 4.34, 6.256], [5.535, 2.643, 9.273], [7.188, 3.207, 6.978], [5.518, 9.542, 5.948], [3.41, 2.4, 20.747], [10.41, 0.929, 22.14], [1.461, 8.156, 17.145], [6.906, 2.399, 20.752], [5.155, 4.886, 22.517], [5.161, 7.328, 22.568], [3.48, 7.589, 17.317], [5.162, 10.136, 22.513], [10.325, 4.613, 16.816], [2.758, 9.893, 16.415], [9.925, 7.485, 17.137], [0.567, 0.407, 18.702], [3.002, 8.355, 13.264], [10.012, 5.736, 18.336], [10.407, 4.927, 20.56], [10.404, 7.65, 20.755], [10.415, 10.178, 20.556], [4.841, 0.94, 17.556], [1.663, 10.133, 22.511], [1.768, 0.679, 15.221], [3.407, 4.928, 20.561], [3.431, 6.043, 18.597], [10.408, 2.402, 20.754], [6.86, 4.346, 18.387], [5.307, 10.14, 15.276], [3.408, 7.648, 20.757], [8.656, 4.887, 22.515], [8.474, 8.702, 18.887], [6.912, 7.646, 20.748], [3.6, 2.489, 17.971], [1.088, 7.888, 13.572], [1.413, 6.498, 18.561], [1.662, 2.075, 22.563], [3.411, 0.929, 22.138], [4.643, 9.384, 17.048], [8.654, 7.331, 22.575], [5.631, 2.206, 14.425], [5.183, 8.72, 18.958], [8.741, 3.72, 18.906], [3.414, 10.173, 20.556], [6.908, 6.18, 22.144], [8.656, 3.517, 21.042], [5.483, 5.966, 18.577], [6.231, 7.722, 16.495], [2.982, 4.413, 17.68], [6.891, 10.046, 17.365], [6.907, 0.931, 22.142], [8.658, 8.766, 21.04], [7.066, 3.003, 16.875], [1.656, 4.883, 22.516], [8.662, 10.14, 22.508], [0.304, 9.959, 16.875], [6.392, 1.173, 16.065], [1.658, 8.764, 21.039], [1.561, 9.181, 18.982], [0.677, 2.068, 15.994], [5.164, 3.344, 18.963], [5.156, 2.08, 22.57], [5.157, 3.519, 21.042], [5.161, 8.765, 21.041], [1.652, 7.325, 22.569], [6.909, 10.176, 20.559], [10.403, 6.179, 22.145], [6.778, 7.615, 18.449], [1.817, 1.943, 18.712], [1.659, 3.517, 21.04], [3.405, 6.178, 22.147], [7.992, 6.026, 18.104], [8.656, 2.079, 22.569], [6.909, 4.924, 20.56], [8.802, 9.472, 16.884], [3.205, 1.289, 13.815], [9.878, 6.49, 13.744], [3.391, 2.516, 15.939], [0.486, 3.975, 12.744], [1.412, 7.206, 15.403], [7.397, 0.404, 12.305], [7.453, 6.159, 14.638], [1.592, 3.849, 16.229], [7.384, 0.456, 18.963], [9.285, 2.601, 16.812], [9.133, 2.137, 13.516], [10.23, 6.227, 15.558], [4.501, 9.779, 13.3], [9.008, 10.464, 13.578], [4.024, 6.265, 13.085], [9.187, 0.89, 18.2], [7.007, 2.43, 13.006]]}, "run_times": ["melt and quench of 2 cells with the learned potential PET-MAD, 64 runs (160 atoms): 1,886 to 5,383 s each on 4 vCPUs (AMD EPYC, Intel Xeon).", "r²SCAN relaxation, 128 runs (160 atoms): 102 to 1,441 s each on 16 vCPUs (AMD EPYC, Intel Xeon).", "HSE06 single point, 4 runs (160 atoms): 375 to 519 s each on 16 vCPUs (AMD EPYC)."]}